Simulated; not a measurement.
{"fragment": "HF", "formula": "HF", "covered_by": "F*, 15 in the cell, or 15.4 a nm²", "face": "CsCl-type RuSi(110)", "about": "Part of a network of reactions for the thermal atomic layer deposition of RuSi on itself. The slab was cut from the crystal at rev-vdW-DF2's lattice (a = 2.931 Å), and is 6.3 Å thick, with its lowest 50% of atoms held and Ru and Si outermost. In rev-vdW-DF2 it had the lowest surface energy of 8 endings of 5 low-index faces that aren't polar, each in its smallest cell, at chemical potentials midway between those of the film's equilibria with its two neighbouring solids. In rev-vdW-DF2's tests of this slab with Cl, CO and an adatom, a finer k-mesh than the energies' moved an energy of adsorption by up to 0.03 eV (1.5%), a wider cell (where the site was the same) by 0.02 eV (1.1%), and more held layers by 0.04 eV (2.2%), where the percentages are of those energies' mean size. The film is taken to be this form of the crystal, though it may grow in another, or be amorphous.", "method": "Plane-wave PAW DFT in our DFT code. rev-vdW-DF2 made the structures and vibrations, from starts that learned potentials proposed, and r²SCAN+rVV10, optB88-vdW and RPBE are single points on those structures. optB88-vdW is close kin to rev-vdW-DF2, so their agreement shows little. RPBE has no dispersion, so it binds large fragments too weakly, to the slab and to each other. A star marks what is adsorbed. Energies are electronic, with no zero-point energy unless they say so. PET-MAD ran with D3 dispersion. The slab is Ru32Si32, with its lowest 32 atoms held, in a cell of 0.97 nm² by 22.5 Å, with a dipole correction. Its k-mesh is 2×2 shifted for structures and 3×3 for energies, which are extrapolated from a Gaussian smearing of 0.2 eV. Each energy had a search for lower electronic states. rev-vdW-DF2's also tested for a magnet, and the other methods have spin only where it found one. In a bond or a structure the slab's atoms are marked (s) and the layer's (l), and z is from the slab's highest atom under the layer alone. Atoms count as bonded within 1.22 times the sum of their covalent radii plus 0.1 Å, and hollows of different stacking aren't told apart. Wavenumbers are with the slab held still, so by the reduced mass the stretch of a bond to one of its atoms is too low, by up to about half where that atom is much the lighter. The layer is held still too, so the stretch of a heavy atom's bond to one of its light atoms can be several times too low. The layer's copies are spectators, and whatever the equation names is added to them. Every structure has that same count, which stay whole on the slab but are arranged anew, and its energy is taken against the layer alone, as its own search arranged it, which needn't be the lowest way. What is added can squeeze the spectators into the rest of a small cell, which can cost more than on a wide face at this coverage. Only a metal atom that is added, bare or in a complex, may bond to spectators, and not if one of its ligands is their like. Any other bond to one counts as another species, and so as another step. Whether such a layer would form, or last at a process's temperature, isn't tested here.", "the_layer_alone_in_rev-vdW-DF2": {"copies_by_their_bonds": {"F to 1 Si": 9, "F to 1 Ru and 1 Si": 6}, "it_rebuilds_the_face": "It moves atoms of the slab by up to about 1.8 Å."}, "known_errors": ["Against 9 binding energies of H, O and small molecules on Ru, Rh and Ir, derived from measurements, the mean absolute error was 0.33 eV (29% of the mean size) in rev-vdW-DF2, 0.49 (43%) in r²SCAN+rVV10, 0.33 (29%) in optB88-vdW and 0.29 (25%) in RPBE. In rev-vdW-DF2, all of them were too strong. RPBE's error is mostly that of NH₃ and two alkanes, which it binds too weakly or not at all. In rev-vdW-DF2, 7 differences between them of over 0.2 eV (0.61 on average) were 25% off, and 100% had the right sign. So rev-vdW-DF2 missed our pass mark (0.2 eV and 25%, with differences under 50% off and 85% right in sign). Trends between faces are barely tested. No measured case had a halogen, a precursor or a large ligand, or was on Mo or a compound.", "That check is of clean faces. Among spectators only two values were checked, water's binding among O on Ru and CO's barrier to burning among O on Rh (with 0.44 of a layer, against the measured 0.5), and the mean absolute error was 0.18 eV (20% of the mean size) in rev-vdW-DF2, 0.33 (37%) in r²SCAN+rVV10, 0.18 (21%) in optB88-vdW and 0.27 (30%) in RPBE. These are too few for a pass.", "A lower arrangement may exist. A fragment that is no step's reactant has seldom had such a start.", "Of 161 random states and tops on covered faces, a search twice as long from another seed found one lower by over 0.1 eV for 29 (18%), by 1.12 eV at most, and only a higher one for 25. It found one for 1 of the 2 that had none.", "In 14 random cases with no spin in the narrower cells, VASP's r²SCAN+rVV10 gave the saddles' heights over their two ends within 0.008 eV of this program's on average (1.0% of their mean size), and 0.04 eV at worst."], "search": "The learned potential PET-MAD relaxed 128 starts, and then 64 changes to the lowest. Some were set aside, as one of the slab's atoms left its site (40 starts); it bonded to a spectator (27 starts); a spectator rose out of contact with the slab (5 starts). Another learned potential relaxed the lowest again. DFT relaxed 5 of the proposed structures.", "reaction": "HF(g) → HF*", "its_energy_eV": {"covered": {"rev-vdW-DF2": -0.17, "r²SCAN+rVV10": -0.24, "optB88-vdW": -0.21, "RPBE": 0.03, "range": "0.27 eV, 166% of their mean size (0.07 eV without RPBE)", "signs": "too near zero to tell"}, "clean": {"rev-vdW-DF2": -0.18, "r²SCAN+rVV10": -0.21, "optB88-vdW": -0.2, "RPBE": -0.05}}, "rise_from_the_clean_face_eV": {"rev-vdW-DF2": 0.01, "r²SCAN+rVV10": -0.03, "optB88-vdW": -0.01, "RPBE": 0.08, "range": "0.11 eV, of values near zero (0.04 eV without RPBE)", "signs": "too near zero to tell"}, "in_rev-vdW-DF2": {"bonded": "it lies clear of the slab", "bonded_on_the_clean_face": "no bond to the slab", "bonds_to_the_slab_Å": "none, and the nearest contact is 3.49 Å", "own_bonds_Å": {"F1–H2": 0.94}, "bader_charge_e": -0.0, "bader_charges_e": {"F1": -0.71, "H2": 0.7}, "work_function_eV": {"the_layer_alone": 7.0, "with_it": 7.26}, "wavenumbers_cm-1": "39 55 99 295 330 3858", "to_the_nearest_spectators_Å": ["H2–F(l) 1.97", "H2–F(l) 2.86", "H2–F(l) 2.96"], "structure_Å": "F1 0.00 0.00 2.52; H2 -0.86 -0.08 2.16; F(l) -2.05 0.19 0.61; F(l) -1.54 -2.45 0.69; F(l) -2.02 2.61 1.72"}, "doubts": ["Some of these results are doubtful; see the notes after them."], "notes_on_the_results": {"doubts": ["HF*, with the layer, moves an atom of the slab by about 2.28 Å, so it doesn't simply lie on the face as that was cut.", "In rev-vdW-DF2 3 of 5 starts of HF* didn't stay as they were. The lowest of those moved an atom of the surface by 2.6 Å, 0.64 eV below the given state, which may be short-lived.", "The layer itself may not last. In rev-vdW-DF2 a structure of it in which one of the slab's atoms left its site lay 0.25 eV lower, and was set aside."]}, "run_times": ["a search for a fragment's layers with the learned potential PET-MAD (84 atoms): 1,757 s on 16 vCPUs (AMD EPYC).", "anneals by molecular dynamics, and relaxations with a learned potential, and not DFT (79 atoms): 119 s on one shared H100.", "relaxations with a learned potential, and not DFT, 2 runs (79 to 81 atoms): 2 to 3 s each on one shared H100.", "rev-vdW-DF2 relaxation of a slab in our DFT code, 9 runs (79 to 81 atoms): 65 to 312 s each on 16 vCPUs (AMD EPYC, Intel Xeon).", "rev-vdW-DF2 single point on a slab in our DFT code, with a search for lower electronic states, 5 runs (79 to 81 atoms): 18 to 527 s each on 16 vCPUs (AMD EPYC, Intel Xeon).", "a search for a fragment's poses with the learned potential PET-MAD (66 atoms): 82 s on 16 vCPUs (AMD EPYC).", "a search for a fragment's poses among spectators with the learned potential PET-MAD (81 atoms): 733 s on 16 vCPUs (AMD EPYC).", "r²SCAN+rVV10 single point on a slab in our DFT code, with a search for lower electronic states, 3 runs (79 to 81 atoms): 102 to 518 s each on 16 vCPUs (AMD EPYC).", "optB88-vdW single point on a slab in our DFT code, with a search for lower electronic states, 3 runs (79 to 81 atoms): 35 to 273 s each on 16 vCPUs (AMD EPYC, Intel Xeon).", "RPBE single point on a slab in our DFT code, with a search for lower electronic states, 3 runs (79 to 81 atoms): 23 to 218 s each on 16 vCPUs (AMD EPYC, Intel Xeon).", "rev-vdW-DF2 force constants of an adsorbate by finite differences in our DFT code (81 atoms): 157 s on 16 vCPUs (Intel Xeon)."]}